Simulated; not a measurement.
{"material": "amorphous Sb₂₀Te₆₆Se₁₄", "family": "selector and phase-change alloys", "design": {"base": "Te", "second": "Sb", "second_percent": 20, "third": "Se", "third_percent": 14, "fourth": null, "fourth_percent": 0}, "nominal_atomic_percent": {"Sb": 20.0, "Se": 14.0, "Te": 66.0}, "method": "One cell of this glass. A learned potential (a NEP) made a melt of about 100 atoms at 1400 K. The DFT code then cooled it on r²SCAN+rVV10's own forces, from 1200 to 300 K at 14 K/ps under 0.3 GPa, at Γ, with large-core PAW datasets, a cutoff of 300 eV, a smearing of 0.15 eV, steps of 10 fs and a loose convergence of the electrons. It then relaxed the atoms and the volume at 0 K, with its usual datasets. One cell's values scatter about the glass's. The load was chosen to bring six trial glasses near their measured densities when a learned potential cooled them. So fast a quench leaves more disorder than a real glass has, and the composition may really crystallise or unmix. The DFT code calculated the cells in r²SCAN+rVV10 at Γ, without spin. A cell counts as relaxed if no force is over 0.15 eV/Å. A learned potential proposes how the ions follow a strain or a field, and directions in which it slides are pinned. That can leave one cell's modulus a fifth too high. The moduli are Voigt's averages, an upper bound. Neighbours are counted within 0.4 Å of the sum of their covalent radii but not across four-membered rings, and their means are over the atoms. The mean bond length averages each kind of bond's median. The formation energy is from the elements' crystals, in the same build and at the same cutoff but on their own k-meshes, with no correction. The electrons' responses are plain r²SCAN's. ε∞ and the Born charges are by perturbation theory, on a shifted 2×2×2 mesh. The spectrum is the DFT code's, of independent electrons on a 2×2×2 mesh, with the empty bands raised by HSE06's shift. Tauc's line is fitted where α is 100,000 to 400,000 per cm. The index is at 1550 nm, from that spectrum alone. The index leaves out the defects' absorption, below the Tauc gap or under 0.25 eV in r²SCAN. From that cut up to the foot of the range of Tauc's fit, or to 0.2 eV above the cut if that is higher, ε₂ is capped by a curve of Tauc's form, (1 − cut/E)², which is scaled to meet the spectrum there, so that ε₂ falls to zero with no step. That shape is a choice. The cut, and the share of ε₂ that the cap keeps, are the whole glass's. A nearly gapless cell's index can be a fifth from the others'. The gap between a cell's HSE06 levels is left out where its gap at Γ in r²SCAN+rVV10 is under 0.25 eV, as such a cell may have a lower state with spin.", "check_against_measurements": "None of these values has been checked against measurements.", "atoms_in_the_cell": {"Sb": 20, "Se": 14, "Te": 66}, "density_g_per_cm3": 5.533, "youngs_modulus_gpa": null, "mean_coordination": 2.26, "mean_bond_length_angstrom": 2.775, "formation_energy_ev_per_atom": 0.032, "refractive_index": 4.125, "tauc_gap_ev": 0.837, "bulk_modulus_gpa": null, "shear_modulus_gpa": null, "hse06_gap_between_levels_at_gamma_ev": null, "failures": ["It gave no response to a field. Its gap in r²SCAN is under 0.25 eV, at Γ or on a 2×2×2 mesh, which is too narrow for a response to a field."], "structure_relaxed_by_dft": {"cubic_cell_side_angstrom": 15.312, "positions_angstrom": {"Sb": [[14.824, 10.993, 13.335], [5.424, 0.52, 13.506], [5.178, 5.111, 12.636], [1.646, 1.791, 15.233], [10.142, 11.132, 1.105], [11.961, 12.342, 10.58], [12.821, 13.622, 14.303], [10.935, 6.309, 1.749], [9.968, 5.436, 10.487], [1.382, 13.009, 7.548], [15.04, 14.838, 11.234], [1.225, 4.692, 4.109], [1.016, 1.515, 7.941], [10.544, 10.402, 6.928], [13.751, 3.904, 9.744], [8.434, 14.486, 1.895], [10.042, 2.013, 3.302], [14.353, 8.545, 3.271], [8.039, 1.545, 10.403], [7.214, 8.72, 2.253]], "Se": [[12.326, 10.772, 12.684], [6.753, 13.604, 13.37], [0.821, 15.179, 5.982], [8.097, 0.492, 4.104], [5.405, 0.472, 7.347], [7.721, 0.758, 7.839], [6.508, 7.369, 12.768], [14.113, 0.851, 9.197], [12.083, 10.138, 9.001], [9.653, 12.591, 3.178], [10.279, 13.14, 14.699], [3.622, 12.888, 6.194], [14.586, 12.474, 10.242], [12.22, 11.114, 5.032]], "Te": [[14.713, 4.57, 0.113], [5.249, 12.604, 8.152], [2.861, 14.772, 13.933], [9.048, 12.746, 7.54], [12.05, 0.002, 5.69], [4.241, 10.194, 13.397], [10.966, 3.933, 13.862], [7.601, 5.742, 4.754], [7.354, 10.809, 0.339], [3.906, 4.116, 8.466], [13.747, 13.138, 5.61], [7.429, 13.384, 10.835], [4.509, 2.598, 6.107], [1.088, 4.967, 11.767], [2.41, 9.683, 0.065], [14.163, 3.528, 6.898], [9.509, 1.554, 13.948], [1.158, 8.845, 5.34], [2.343, 14.677, 9.661], [9.45, 7.408, 14.967], [0.565, 8.808, 9.513], [3.334, 6.347, 10.824], [12.077, 15.107, 1.305], [4.933, 0.596, 2.901], [14.102, 1.02, 2.695], [6.585, 11.074, 4.571], [1.003, 6.758, 2.206], [7.417, 7.051, 7.212], [3.518, 5.856, 14.915], [10.097, 6.831, 7.956], [5.804, 13.45, 1.69], [10.983, 14.638, 8.14], [11.063, 3.011, 9.676], [2.482, 11.501, 2.158], [10.444, 8.225, 3.752], [7.303, 2.493, 0.103], [2.938, 11.969, 11.711], [7.701, 3.372, 6.224], [13.456, 3.702, 2.445], [0.166, 8.197, 13.06], [0.222, 6.098, 6.317], [8.385, 4.057, 2.163], [3.984, 5.461, 4.514], [7.383, 4.307, 10.176], [13.116, 6.711, 9.636], [4.746, 9.302, 3.496], [6.346, 8.445, 10.291], [2.82, 10.483, 9.343], [6.516, 10.197, 7.226], [12.03, 15.227, 12.064], [3.923, 6.518, 7.018], [13.474, 2.809, 13.57], [14.604, 9.754, 7.247], [6.839, 6.571, 0.319], [3.695, 3.496, 1.002], [9.037, 9.198, 10.146], [12.898, 7.843, 0.453], [5.321, 0.853, 10.709], [2.231, 0.59, 2.646], [2.087, 2.455, 12.325], [0.374, 13.193, 1.456], [13.941, 11.048, 0.805], [13.023, 7.119, 12.448], [10.486, 3.154, 5.822], [12.723, 6.928, 4.914], [9.009, 11.317, 11.944]]}}, "notes_on_the_results": {"why_null": "Values of hse06_gap_between_levels_at_gamma_ev that aren't known to be sound are left out. Values of youngs_modulus_gpa, bulk_modulus_gpa and shear_modulus_gpa that aren't known to be sound are left out."}, "run_times": ["melt and quench on a learned NEP in LAMMPS, and an anneal on PET-MAD-S 1.6, of which only 4 hot melts are used here, 6 runs (100 atoms): 613 to 881 s each on 4 vCPUs (Intel Xeon).", "r²SCAN+rVV10 dynamics in the DFT code, for one of a quench's four stages, 16 runs (100 atoms): 175 to 302 s each on one H100.", "r²SCAN+rVV10 relaxation, 4 runs (100 atoms): 134 to 275 s each on 8 vCPUs (AMD EPYC).", "r²SCAN optical spectrum and HSE06 levels in the DFT code, 4 runs (100 atoms): 143 to 523 s each on 16 vCPUs (AMD EPYC, Intel Xeon).", "r²SCAN+rVV10 elastic constants in the DFT code, with the ions' moves proposed by the learned potential PET-MAD-S 1.6, 4 runs (100 atoms): 207 to 408 s each on 16 vCPUs (AMD EPYC, Intel Xeon).", "r²SCAN response to a field in the DFT code, 2 runs (100 atoms): 35 to 48 s each on one H100.", "r²SCAN+rVV10 force constants in the DFT code, along moves proposed by the learned potential PET-MAD-S 1.6 (100 atoms): 126 s on 16 vCPUs (AMD EPYC).", "r²SCAN+rVV10 force constants in the DFT code, with no result: 132 s on 16 vCPUs (Intel Xeon)."]}